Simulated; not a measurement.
{"formula": "Ca3AlN3", "space_group": "Cmce", "property": "elastic stiffness", "method": {"name": "r²SCAN, from the stresses under strains of about 1% with the atoms relaxed, at 0 K", "program": "dft", "known_error": "In our tests of r²SCAN on semiconductors and insulators without moments, the bulk modulus was typically 6% from the measured one (167 crystals), and the shear modulus 4%, mostly too high (57)."}, "notes": ["The constants are the independent ones, in Voigt's notation, with x along a and y in the plane of a and b.", "The first three moduli are a polycrystal's, as Hill's means of Reuss's and Voigt's bounds, and they give the sound speeds and the Debye temperature. The hydrostatic bulk modulus is a single crystal's, in the limit of zero pressure. The minimum conductivity is Cahill's estimate of what vibrations alone would carry in the same solid fully disordered, at high temperature, and isn't the crystal's.", "An elastically stable crystal can still have unstable vibrations.", "The remaining notes are on the crystal's structure and ground state.", "The gap in r²SCAN is typically 20 to 30% too narrow, by our tests."], "caution": "Some of these results are doubtful; see the notes after them.", "structure": {"cell": {"a": 14.91, "b": 5.514, "c": 9.682}, "sites": [["Ca", "8f", 0, 0.1288, 0.1615], ["Ca", "16g", 0.1814, 0.1458, 0.8645], ["Al", "8d", 0.4133, 0, 0], ["N", "8f", 0, 0.2034, 0.4074], ["N", "16g", 0.1567, 0.205, 0.6166]], "relaxed_in": "r²SCAN", "starting_structure": "a calculated one from the Alexandria database"}, "values": {"bulk_modulus_GPa": 108, "shear_modulus_GPa": 40.7, "young_modulus_GPa": 109, "poisson_ratio": 0.33, "elastically_stable": true, "elastic_constants_GPa": {"C11": 176, "C12": 72.7, "C13": 62.5, "C22": 154, "C23": 90.4, "C33": 193, "C44": 77.4, "C55": 51.1, "C66": 13.4}, "density_g_per_cm3": 3.16, "hydrostatic_bulk_modulus_GPa": 108, "bulk_modulus_bounds_GPa": [108, 108], "shear_modulus_bounds_GPa": [33.3, 48.2], "universal_anisotropy_index": 2.2, "bulk_over_shear_modulus": 2.65, "young_moduli_along_x_y_z_GPa": [139, 99.8, 137], "linear_compressibilities_along_x_y_z_per_TPa": [3.39, 3.43, 2.48], "longitudinal_sound_speed_km_per_s": 7.17, "transverse_sound_speed_km_per_s": 3.59, "mean_sound_speed_km_per_s": 4.03, "debye_temperature_K": 495, "minimum_lattice_thermal_conductivity_W_per_m_K": 1.4}, "measured": ["Measured on Ca6Al2N6 (monoclinic, P21/c): density 2.993 g/cm³ (single crystal, calculated from X-ray cell)."], "ground_state": {"method": "r²SCAN", "program": "dft", "energy_above_hull_meV_per_atom": 54, "magnetic_order": "none"}, "notes_on_the_results": {"notes": ["The crystal is so anisotropic that its polycrystal's shear modulus, and what follows from that, is only a rough guide.", "The remaining notes are on the crystal's structure and ground state.", "The crystal lies 54 meV per atom above another structure of this formula, one from the Materials Project in space group P2_1/c."]}, "run_times": {"this_property": ["r²SCAN relaxation in a fixed cell for the elastic constants, 7 runs (28 atoms, 48 k-points): from 12 s (2 steps) to 49 s (5 steps) on 16 vCPUs (Intel Xeon), summing to 3.8 min."]}}